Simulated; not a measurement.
{"material": "amorphous B₀.₇Hf₀.₃O₁.₆₅ on GaN", "family": "amorphous insulators on GaN and silicon carbide", "design": {"channel": "GaN", "host": "B", "guest": "Hf", "share": 0.3, "nitrogen": 0}, "what": "one cell of amorphous B₀.₇Hf₀.₃O₁.₆₅", "formula": "Hf13B30O71", "method": "Quenched from the melt with the learned potential PET-MAD, which also gave the vibrations, and relaxed with its cell in r²SCAN (our DFT code). The gap with vibrations is from one snapshot, so its difference from the gap at rest is noisy. A gap is at Γ. It passes over one filled level for every 20 anions, and up to as many empty ones that are spread over fewer than ten atoms. The optical permittivity is from r²SCAN in VASP.", "check_against_measurements": {"summary": "Barriers for holes were compared with 18 photoemission values from three groups, mostly of simple oxides on GaN. A change of insulator within one group's values was 0.63 eV off, against 1.03 eV for predicting no change, but among the metal oxides alone it was hardly better than predicting no change. Barriers for electrons failed the same check (1.6 eV off, no better than no change), and oxynitrides, the interface's own dipole and the other properties are unchecked.", "properties": {"barrier for holes": {"bar": "missed, with an error in a change of 0.63 eV, where 0.5 was allowed and predicting no change gives 1.03", "least_change_taken_as_resolved": "0.65 eV"}}, "failed": {"barrier for electrons": "an error in a change of 1.63 eV, against a bar of 0.50 and 1.60 for predicting no change"}}, "caveats": ["The hybrid's gaps of these glasses can miss those of real films by about 2 eV either way. Silica's is 9.9 eV against a measured 8.9 (Afanas'ev and Stesmans, 2000), and MgO's barriers on GaN are 2.3 eV for holes and 0.1 for electrons, against a measured 1.2 and 2.8 (Supardan and colleagues, 2019)."], "caution": "Some of these results are doubtful; see the notes after them.", "quench_ps": 14.7, "partly_crystallised": false, "density_g_cm3": 4.138, "optical_permittivity_zz": 2.762, "gap_ev": {"r2scan": 5.57, "hse06": 6.784, "dielectric_dependent_pbe0": 8.728, "dielectric_dependent_pbe0_with_vibrations": 8.323}, "cations": {"B": {"anions_around": 2.967, "median_bond_angstrom": 1.366}, "Hf": {"anions_around": 6.077, "median_bond_angstrom": 2.073}}, "largest_force_left_ev_angstrom": 0.05, "structure_from_learned_potential": {"lattice_angstrom": [[11.558, 0.0, 0.0], [0.0, 11.558, 0.0], [0.0, 0.0, 11.558]], "sites_fractional": [["O", 0.5714, 0.0348, 0.1209], ["O", 0.3304, 0.721, 0.2183], ["O", 0.2126, 0.4848, 0.711], ["O", 0.4751, 0.4152, 0.4835], ["B", 0.5528, 0.5031, 0.9061], ["B", 0.7939, 0.1665, 0.7622], ["B", 0.133, 0.4237, 0.7692], ["B", 0.708, 0.2719, 0.3646], ["O", 0.3973, 0.2146, 0.1977], ["O", 0.1031, 0.5668, 0.5591], ["O", 0.9609, 0.8496, 0.87], ["B", 0.4322, 0.1337, 0.527], ["O", 0.4911, 0.6177, 0.459], ["O", 0.7761, 0.1852, 0.8772], ["O", 0.538, 0.1666, 0.5746], ["Hf", 0.4906, 0.0792, 0.261], ["B", 0.7029, 0.659, 0.8664], ["O", 0.2621, 0.4152, 0.3171], ["O", 0.0279, 0.8079, 0.515], ["B", 0.04, 0.8788, 0.6035], ["O", 0.2282, 0.1132, 0.9927], ["B", 0.9315, 0.464, 0.8298], ["O", 0.7104, 0.1784, 0.6778], ["B", 0.5925, 0.1994, 0.6728], ["O", 0.2759, 0.9261, 0.0626], ["O", 0.1893, 0.5769, 0.1749], ["B", 0.6995, 0.0593, 0.4286], ["O", 0.8651, 0.4537, 0.924], ["O", 0.3674, 0.8294, 0.6928], ["O", 0.1332, 0.8902, 0.6756], ["O", 0.3562, 0.0651, 0.581], ["O", 0.0352, 0.6806, 0.984], ["O", 0.2674, 0.6657, 0.6254], ["B", 0.9113, 0.2085, 0.161], ["O", 0.1562, 0.2642, 0.5767], ["O", 0.5079, 0.4204, 0.2278], ["O", 0.8993, 0.7054, 0.3033], ["O", 0.5675, 0.0152, 0.9183], ["O", 0.1276, 0.3066, 0.7756], ["B", 0.2266, 0.9974, 0.9772], ["Hf", 0.0987, 0.4087, 0.2577], ["B", 0.5208, 0.2822, 0.8731], ["O", 0.8245, 0.5751, 0.1721], ["Hf", 0.8543, 0.4214, 0.0892], ["O", 0.6477, 0.5517, 0.8521], ["O", 0.0935, 0.2731, 0.3851], ["O", 0.6184, 0.2555, 0.2825], ["O", 0.054, 0.4812, 0.8436], ["B", 0.3479, 0.7147, 0.697], ["O", 0.8988, 0.1307, 0.7234], ["Hf", 0.2842, 0.2506, 0.0696], ["B", 0.6143, 0.9862, 0.0231], ["Hf", 0.7679, 0.5673, 0.6553], ["O", 0.1695, 0.6908, 0.3417], ["O", 0.412, 0.6481, 0.7729], ["O", 0.622, 0.5174, 0.5855], ["O", 0.7604, 0.6945, 0.7704], ["B", 0.4082, 0.7958, 0.2631], ["B", 0.7445, 0.7996, 0.0391], ["O", 0.0201, 0.0553, 0.4359], ["Hf", 0.2871, 0.9763, 0.7105], ["B", 0.8546, 0.6913, 0.196], ["O", 0.2748, 0.6394, 0.9271], ["B", 0.6051, 0.3609, 0.2076], ["O", 0.9528, 0.261, 0.5354], ["O", 0.6047, 0.0286, 0.3706], ["O", 0.8853, 0.4636, 0.7229], ["Hf", 0.894, 0.0947, 0.5425], ["O", 0.7616, 0.9919, 0.4971], ["O", 0.252, 0.3983, 0.996], ["O", 0.3907, 0.0493, 0.8261], ["B", 0.1939, 0.5736, 0.6304], ["B", 0.2811, 0.9482, 0.1776], ["O", 0.7454, 0.3799, 0.3855], ["O", 0.75, 0.1739, 0.4192], ["B", 0.3814, 0.6207, 0.8839], ["O", 0.5459, 0.3858, 0.9178], ["O", 0.506, 0.7684, 0.3187], ["O", 0.2049, 0.0064, 0.2406], ["O", 0.4687, 0.1991, 0.9437], ["B", 0.2301, 0.6622, 0.2475], ["B", 0.0629, 0.2699, 0.5015], ["Hf", 0.0297, 0.6604, 0.4344], ["B", 0.0003, 0.7659, 0.9272], ["B", 0.4737, 0.0844, 0.8954], ["B", 0.1439, 0.2277, 0.6886], ["O", 0.4134, 0.1695, 0.4128], ["O", 0.4651, 0.5669, 0.9501], ["O", 0.5365, 0.2554, 0.7593], ["Hf", 0.0224, 0.005, 0.7974], ["B", 0.5528, 0.6707, 0.3734], ["O", 0.1524, 0.25, 0.178], ["O", 0.8614, 0.228, 0.0519], ["B", 0.8659, 0.159, 0.9528], ["O", 0.69, 0.3853, 0.1343], ["O", 0.9845, 0.5008, 0.3499], ["O", 0.6587, 0.6316, 0.3443], ["O", 0.388, 0.9173, 0.2386], ["O", 0.1805, 0.9513, 0.8794], ["B", 0.5298, 0.5147, 0.5109], ["Hf", 0.8031, 0.5404, 0.3573], ["O", 0.9476, 0.1049, 0.1966], ["O", 0.0295, 0.4504, 0.0962], ["O", 0.8261, 0.7799, 0.1231], ["Hf", 0.0861, 0.1186, 0.2943], ["O", 0.9175, 0.3095, 0.2217], ["O", 0.7034, 0.9088, 0.0271], ["Hf", 0.4066, 0.3423, 0.3445], ["Hf", 0.1577, 0.5416, 0.0065], ["O", 0.8511, 0.6064, 0.512], ["O", 0.7045, 0.7098, 0.972], ["O", 0.9505, 0.0833, 0.9356], ["O", 0.1457, 0.1134, 0.7179], ["O", 0.9505, 0.9507, 0.6407]]}, "structure_after_r2scan": {"lattice_angstrom": [[11.44, -0.201, 0.07], [-0.201, 11.288, 0.304], [0.07, 0.304, 11.761]], "sites_fractional": [["O", 0.5674, 0.0413, 0.1344], ["O", 0.3499, 0.7037, 0.2174], ["O", 0.2079, 0.4928, 0.7062], ["O", 0.4738, 0.4213, 0.4859], ["B", 0.5592, 0.5164, 0.8982], ["B", 0.7868, 0.1622, 0.7592], ["B", 0.1272, 0.4259, 0.7651], ["B", 0.7045, 0.2607, 0.3653], ["O", 0.3961, 0.2254, 0.2029], ["O", 0.1236, 0.5601, 0.5335], ["O", 0.9428, 0.8502, 0.8827], ["B", 0.4257, 0.1379, 0.5323], ["O", 0.501, 0.6293, 0.4623], ["O", 0.7807, 0.1957, 0.8688], ["O", 0.5311, 0.1773, 0.5762], ["Hf", 0.4831, 0.0838, 0.2692], ["B", 0.7146, 0.6801, 0.8521], ["O", 0.2612, 0.4232, 0.3213], ["O", 0.0495, 0.7989, 0.5245], ["B", 0.0491, 0.867, 0.613], ["O", 0.2396, 0.1053, 0.0063], ["B", 0.9306, 0.4719, 0.8341], ["O", 0.7027, 0.1818, 0.6788], ["B", 0.5859, 0.2084, 0.6721], ["O", 0.2435, 0.9088, 0.0825], ["O", 0.1925, 0.5755, 0.1677], ["B", 0.6797, 0.0447, 0.4427], ["O", 0.8638, 0.4692, 0.9283], ["O", 0.3701, 0.8296, 0.7008], ["O", 0.132, 0.8775, 0.6957], ["O", 0.3494, 0.066, 0.5915], ["O", 0.0398, 0.6797, 0.9824], ["O", 0.2819, 0.6696, 0.6082], ["B", 0.9089, 0.1979, 0.1505], ["O", 0.1583, 0.268, 0.5717], ["O", 0.5188, 0.4281, 0.2381], ["O", 0.9061, 0.7095, 0.2947], ["O", 0.565, 0.0097, 0.9378], ["O", 0.1152, 0.3061, 0.766], ["B", 0.216, 0.9886, 0.9918], ["Hf", 0.0998, 0.4098, 0.2583], ["B", 0.5213, 0.2897, 0.8663], ["O", 0.8276, 0.5697, 0.1778], ["Hf", 0.8539, 0.4203, 0.0901], ["O", 0.6562, 0.5691, 0.8427], ["O", 0.0882, 0.2645, 0.3839], ["O", 0.6144, 0.2466, 0.2851], ["O", 0.0549, 0.4797, 0.8452], ["B", 0.3532, 0.712, 0.6908], ["O", 0.8796, 0.103, 0.7224], ["Hf", 0.285, 0.2513, 0.0737], ["B", 0.6106, 0.9873, 0.0434], ["Hf", 0.7726, 0.5776, 0.6538], ["O", 0.1685, 0.7067, 0.3159], ["O", 0.4103, 0.6352, 0.7646], ["O", 0.6281, 0.5188, 0.5854], ["O", 0.7749, 0.714, 0.7546], ["B", 0.4162, 0.7926, 0.2586], ["B", 0.7488, 0.8062, 0.0358], ["O", 0.994, 0.0393, 0.4237], ["Hf", 0.2869, 0.9728, 0.7264], ["B", 0.8612, 0.6898, 0.1909], ["O", 0.2831, 0.6504, 0.9249], ["B", 0.6054, 0.3586, 0.2096], ["O", 0.9543, 0.242, 0.5411], ["O", 0.5814, 0.02, 0.388], ["O", 0.8851, 0.4718, 0.7285], ["Hf", 0.8819, 0.0752, 0.5422], ["O", 0.7366, 0.9749, 0.5159], ["O", 0.255, 0.3994, 0.9892], ["O", 0.3961, 0.0462, 0.8336], ["B", 0.2046, 0.5745, 0.6135], ["B", 0.2679, 0.9411, 0.19], ["O", 0.7455, 0.3711, 0.3821], ["O", 0.7416, 0.1593, 0.4229], ["B", 0.3878, 0.6256, 0.8797], ["O", 0.5458, 0.3965, 0.9061], ["O", 0.5185, 0.7764, 0.3103], ["O", 0.2052, 0.0106, 0.2532], ["O", 0.476, 0.2008, 0.942], ["B", 0.2363, 0.6625, 0.2351], ["B", 0.0635, 0.2615, 0.5], ["Hf", 0.0388, 0.6654, 0.4251], ["B", 0.9935, 0.7668, 0.9349], ["B", 0.4767, 0.0826, 0.9044], ["B", 0.1409, 0.2294, 0.6833], ["O", 0.405, 0.1732, 0.4187], ["O", 0.4761, 0.5815, 0.9466], ["O", 0.5324, 0.2674, 0.7541], ["Hf", 0.0155, 0.0009, 0.7975], ["B", 0.5633, 0.6789, 0.3711], ["O", 0.1513, 0.2529, 0.1785], ["O", 0.8636, 0.2295, 0.0426], ["B", 0.8706, 0.1674, 0.943], ["O", 0.6857, 0.3763, 0.1281], ["O", 0.9876, 0.4999, 0.3489], ["O", 0.6672, 0.6352, 0.3432], ["O", 0.379, 0.9121, 0.2407], ["O", 0.1725, 0.9513, 0.892], ["B", 0.5338, 0.5208, 0.5135], ["Hf", 0.8069, 0.5385, 0.3612], ["O", 0.9481, 0.0907, 0.1797], ["O", 0.0307, 0.4486, 0.0972], ["O", 0.8387, 0.7734, 0.1069], ["Hf", 0.0737, 0.113, 0.2907], ["O", 0.9112, 0.2927, 0.2182], ["O", 0.6986, 0.9095, 0.058], ["Hf", 0.405, 0.3502, 0.3506], ["Hf", 0.1622, 0.5425, 0.0018], ["O", 0.861, 0.6077, 0.5089], ["O", 0.7123, 0.7363, 0.9506], ["O", 0.9569, 0.0948, 0.9263], ["O", 0.1437, 0.1119, 0.717], ["O", 0.9564, 0.938, 0.6381]]}, "notes_on_the_results": {"known_limit": "Against 12 measured cases on GaN and SiC, ten of this method's conduction edges were within about 0.8 eV, as often high as low. MgO's was about 3 eV too low, and that of an oxide of Al and Ti 1.5 eV too high. So a change in the barrier for electrons between insulators was no better than predicting none. "}, "run_times": ["r²SCAN and HSE06 on the channel's crystal in our DFT code (4 atoms): 11 s on 16 vCPUs (Intel Xeon).", "melt, quench and vibrations of the glass with PET-MAD, 6 runs (114 atoms): 2,106 to 2,471 s each on 4 vCPUs (AMD EPYC).", "r²SCAN relaxation of the glass in our DFT code, 6 runs (114 atoms): 298 to 547 s each on 16 vCPUs (AMD EPYC).", "levels of the glass in our DFT code, once with HSE06 and twice with dielectric-dependent PBE0, 6 runs (114 atoms): 301 to 802 s each on 16 vCPUs (AMD EPYC, Intel Xeon).", "melt and quench of the insulator on the channel with PET-MAD, 10 runs (299 atoms): 786 to 2,031 s each on 16 vCPUs (AMD EPYC, Intel Xeon).", "r²SCAN relaxation of the stack in our DFT code, 10 runs (389 atoms): 421 to 1,405 s each on 16 vCPUs (AMD EPYC, Intel Xeon)."]}